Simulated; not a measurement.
{"formula": "UB2", "space_group": "P6/mmm", "property": "magnetic ordering temperature, exchange couplings and magnons", "method": {"name": "r²SCAN linear response, with a classical Monte Carlo", "program": "The DFT code and UppASD 6.0.2"}, "notes": ["The spins are turned slightly, with all the electrons free to relax, and the energy is mapped on E = −Σ J e·e over pairs of unit vectors, so a positive J favours parallel spins.", "The response is on a k-mesh of 3,072 points, with 42 empty bands and a smearing of 0.1 eV.", "The Curie–Weiss temperature is much rougher than an ordering temperature, and can have the wrong sign where couplings compete.", "The remaining notes are on the crystal's structure and ground state.", "A partly filled 5f shell has several states in r²SCAN, and a calculation can end in one that is up to 0.1 eV per atom above the lowest, with another gap and another ranking of the magnetic orders. In our tests, r²SCAN's volumes for metals with moments on uranium ran from 4% too small to 7% too large.", "DFT can miss strong correlation in the 5f bands of uranium, so the real states at the Fermi level may be quite different.", "r²SCAN can give a metal moments that are too large, or that the real one lacks, and can choose the wrong order."], "caution": "Some of these results are doubtful; see the notes after them.", "values": {"curie_temperature_K": null}, "structure": {"cell": {"a": 3.086, "c": 4.054}, "sites": [["U", "1a", 0, 0, 0], ["B", "2d", "1/3", "2/3", 0.5]], "relaxed_in": "r²SCAN", "starting_structure": "a measured one from the Crystallography Open Database"}, "ground_state": {"method": "r²SCAN", "program": "dft", "energy_above_hull_meV_per_atom": 0, "magnetic_order": "ferromagnetic", "kind_of_order_is_decided_in_this_method": false}, "notes_on_the_results": {"notes": ["Because of the f moments of U, none of the figures below is given as a value.", "In this calculation it is a metal. Its spins are U 1.20 μB, with what they induce around them. Spin–orbit coupling is left out, and the functional describes the f moments of U badly, so what follows may be far from the truth.", "The chief couplings in meV, each with the first atom's number of such neighbours: U–U +14.3 (6 at 3.09 Å), +3.2 (2 at 4.05 Å), +0.20 (12 at 5.09 Å), +0.9 (6 at 5.34 Å), +2.1 (6 at 6.17 Å), −0.7 (12 at 7.38 Å). They are chosen by strength, number and nearness, and the strongest left out is U–U +0.7 (2 at 8.11 Å).", "All of one atom's couplings add up to: U +103 meV. The model fades them out between 7 and 14 Å, and each sum is of the faded ones, though the chief couplings are given whole.", "In the model this order is stable against every small turn, so no spiral, canting or other order lies lower.", "In a classical Monte Carlo (UppASD) it orders at 253 K, against 398 K in mean field. Moments this small change their size as they turn, which the model leaves out, so the temperatures may be wrong by a factor of two or more. The Curie–Weiss temperature is +398 K.", "Magnons, by UppASD's linear spin-wave theory without anisotropy: their band is 275 meV wide, and the stiffness D of ħω = Dq² is 193 meV Å², the geometric mean of three principal values that run from 64 to 340. That is an exchange stiffness A of 2.8 pJ/m. The higher magnons would be broadened by the electrons' spin flips.", "The remaining notes are on the crystal's structure and ground state.", "The ground state's moments on uranium are the spins alone, without the orbital moments that spin–orbit coupling brings. The real moments on uranium, and their order, may be quite different, and in many such metals they vanish.", "The magnetic order is undecided, since the lowest states are too close to rank with confidence.", "Spin–orbit coupling takes the ground state's density of states at the Fermi level from 0.66 to 0.96 per eV per atom. So large a change may come from a sharp peak, and is then unreliable."]}, "run_times": {"this_property": ["r²SCAN single point (3 atoms, 567 k-points, spin-polarised, light settings): 5 s on 4 vCPUs (AMD EPYC).", "r²SCAN single point with exchange couplings (3 atoms, 3,072 k-points, spin-polarised): 5.1 min on 4 vCPUs (AMD EPYC).", "UppASD, classical Heisenberg Monte Carlo temperature scan with the model's ground state and spin waves (1 spin and 171 couplings per cell, supercells of some thousands of spins): 28 s on 16 vCPUs (AMD EPYC).", "Together these used 28 vCPU-minutes."]}}